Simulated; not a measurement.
{"formula": "C4H8BNaO4", "space_group": "C2/c", "property": "Bader charges", "method": {"name": "r²SCAN+rVV10, with Bader's analysis of the density", "program": "our DFT code", "known_error": "In our tests on over 100 crystals, our DFT code's and VASP's mean charges of an element differed by 0.01 e in the median, and by about 0.3 e at most, in perchlorates, where our DFT code's match a calculation with all the electrons."}, "notes": ["A Bader charge is not an oxidation state: in a salt it's usually smaller, and in an alloy it also counts how the atoms share the space.", "Our own script averages the atoms' charges, and gives any maximum of the density on a bond between two like atoms of a non-metal or metalloid to those atoms.", "The remaining notes are on the crystal's structure and ground state.", "The gap in r²SCAN+rVV10 is typically 20 to 30% too narrow, by our tests."], "values": {"mean_charges_e": {"Na": 0.89, "H": 0.01, "B": 2.41, "C": 0.51, "O": -1.37}, "mean_basin_volumes_Å3": {"Na": 8.8, "H": 6.8, "B": 1.2, "C": 7.5, "O": 14.3}}, "structure": {"cell": {"a": 7.892, "b": 14.244, "c": 5.694, "beta": 104.48}, "sites": [["Na", "4e", 0, 0.0821, 0.25], ["H", "8f", 0.1009, 0.4041, 0.9444], ["H", "8f", 0.1439, 0.3209, 0.4002], ["H", "8f", 0.1512, 0.4722, 0.215], ["H", "8f", 0.1975, 0.2621, 0.1554], ["B", "4e", 0, 0.8806, 0.25], ["C", "8f", 0.1964, 0.4145, 0.1186], ["C", "8f", 0.2254, 0.3247, 0.2712], ["O", "8f", 0.0954, 0.1719, 0.603], ["O", "8f", 0.1366, 0.0633, 0.9192]], "relaxed_in": "r²SCAN+rVV10", "starting_structure": "a measured one from the Crystallography Open Database"}, "ground_state": {"method": "r²SCAN+rVV10", "program": "our DFT code", "energy_above_hull_meV_per_atom": 188, "magnetic_order": "none"}, "notes_on_the_results": {"notes": ["The basins leave out 2% of the cell, where the density is under 0.001 electrons per bohr³."]}, "run_times": {"this_property": ["Our DFT code, r²SCAN+rVV10 single point with Bader charges (36 atoms, 135 k-points): 30 s on 16 vCPUs (AMD EPYC)."]}}